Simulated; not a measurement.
{"formula": "YOF", "space_group": "P4/nmm", "property": "large polarons", "method": {"name": "r²SCAN, by Fröhlich's model and Feynman's solution of it, from the band masses, the Born charges and the vibrations at Γ", "program": "dft", "known_error": "In our tests on six simple semiconductors and halides, the electrons' coupling lay within 20% of the value that follows from measurements in five (listed by Devreese, arXiv:cond-mat/0004497) and was half of it in CuCl (whose measured phonon we took from memory), and holes, edges of d or f bands and compounds of Pb, Bi or Po weren't tested."}, "notes": ["Masses are in electron masses, at the polar phonons' energy from each band edge, and α is the Fröhlich coupling. The model leaves out short-range forces, which can trap a carrier whatever its α.", "Here k is in the reciprocal vectors of the cell that is given.", "The remaining notes are on the crystal's structure and ground state.", "A real form can lie above another if it is made at high pressure or temperature. DFT can also misrank two forms, as r²SCAN puts rutile above anatase, and hcp Co above bcc.", "The gap in r²SCAN is typically 20 to 30% too narrow, by our tests."], "caution": "Some of these results are doubtful; see the notes after them.", "values": {"electron_frohlich_coupling": 2.67, "electron_polaron_binding_meV": 171, "electron_polaron_mass_m_e": 0.95, "hole_frohlich_coupling": 5.63, "hole_polaron_binding_meV": null, "hole_polaron_mass_m_e": null, "mean_longitudinal_polar_phonon_meV": 62}, "structure": {"origin_choice": 2, "cell": {"a": 3.833, "c": 5.45}, "sites": [["Y", "2c", 0.25, 0.25, 0.2113], ["O", "2a", 0.75, 0.25, 0], ["F", "2b", 0.75, 0.25, 0.5]], "relaxed_in": "r²SCAN", "starting_structure": "a calculated one from the Materials Project"}, "ground_state": {"method": "r²SCAN", "program": "dft", "energy_above_hull_meV_per_atom": 17, "magnetic_order": "none"}, "notes_on_the_results": {"notes": ["ε∞ is 3.21 and ε₀ is 13.6, and 1/ε∞ − 1/ε₀, as a mean over directions, is 0.237. The longitudinal polar modes that screen most lie between 22 and 75 meV. One mean stands for them only roughly.", "Electrons, at Γ: the conductivity mass is 0.55, and α uses ⟨√m⟩² = 0.55. Summed over the polar modes, α is 2.67, and with a mean phonon of 62 meV the length √(ħ/2mω) is 10.6 Å. The polaron is bound by 171 meV, and its mass is 0.95. Another valley at M, 0.06 eV further from the gap, is left out.", "Holes, at a point near k = (0.24, 0.24, 0.48): the conductivity mass is 1.8, and α uses ⟨√m⟩² = 2.5. Summed over the polar modes, α is 5.63, and with a mean phonon of 61 meV the length √(ħ/2mω) is 5.0 Å. The polaron is bound by 382 meV, and its mass is 47. With the band's anisotropy, the coupling is taken to add to the polaron's mass as α = 7.78 would in a round band. By direction and band, the masses run from about 0.77 to 13 or more, so one mass stands for them only roughly. The polaron's binding and mass count as no value, since so strongly coupled a carrier may well trap itself and hop, which a large polaron's model doesn't describe.", "The remaining notes are on the crystal's structure and ground state.", "The crystal lies 17 meV per atom above another structure of this formula, a measured one (COD 2106385) in space group R-3m."]}, "run_times": {"this_property": ["r²SCAN DFPT Γ-point phonons, permittivity and Born charges with their ground state (6 atoms, 108 k-points, 108-point k-mesh for the density and further k-points of its own for the field's response): 17 s on 4 vCPUs (AMD EPYC).", "r²SCAN single point with band energies, 6 runs (6 atoms, 108 k-points): from 3 s (bands at 3 k-points) to 7 s (bands at 190 k-points) on 4 vCPUs (AMD EPYC), summing to 26 s.", "Together these used 2.9 vCPU-minutes."]}}